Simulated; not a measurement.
{"formula": "C16H14CdN6", "space_group": "P2_1/c", "property": "orbital make-up of the electronic states", "method": {"name": "r²SCAN+rVV10, with Löwdin's projections of the states", "program": "our DFT code", "known_error": "In our tests on 61 crystals, our DFT code and VASP agreed within 0.05 eV on a centre and 1 point on a share nine times in ten, but another choice of orbitals often changes a share by 10 to 60% of itself, and typically moves a centre by 0.1 eV, or by 0.3 for an early metal's d and 0.7 for a metal's p."}, "notes": ["Our DFT code projects the states on free atoms' orbitals, made orthogonal by Löwdin's method, and our own script averages over energy, so counts and shares are approximate.", "A shell's centre is the mean energy of the middle 80% of its filled states, over all its element's atoms, and its marks are the means around their 10% and 90% points. Its count includes its share of the bonds, so a formally empty shell has one too.", "What a shell has below the lowest energy that is counted, as in the 2s bands of N, O and F, is left out, so its count can be short.", "In our tests against measurement (in arXiv:1505.05245 and arXiv:2007.11150), r²SCAN put the d states of Zn and Cd 1.6 to 3.2 eV too high.", "Energies are from the valence-band top, and states are counted down to −12 eV, or −17 for Cd 4d. A shell may have gaps between its marks, so its centre is a mean and needn't be a level. Weight in a distant band can pull a mark far out, and the centre too.", "The shares of the highest filled and the lowest empty state are means over any states that are degenerate with them. Those within 0.3 eV can differ, since a flatter band nearby can outweigh that state.", "The rest of the states lies in shells that aren't named, such as most elements' outer s, or in no orbital, as between the atoms. Most metals' empty p shells aren't projected on, so their neighbours' counts and shares take in part of that weight.", "The remaining notes are on the crystal's structure and ground state.", "The gap in r²SCAN+rVV10 is typically 20 to 30% too narrow, by our tests."], "structure": {"cell": {"a": 9.044, "b": 7.949, "c": 10.109, "beta": 91.12}, "sites": [["Cd", "2a", 0, 0, 0], ["C", "4e", 0.0493, 0.1902, 0.7107], ["C", "4e", 0.2104, 0.6651, 0.0881], ["C", "4e", 0.2212, 0.2389, 0.3491], ["C", "4e", 0.2221, 0.1284, 0.2441], ["C", "4e", 0.3204, 0.5439, 0.0864], ["C", "4e", 0.3284, 0.6747, 0.435], ["C", "4e", 0.4409, 0.564, 0.0034], ["C", "4e", 0.4429, 0.7104, 0.9263], ["N", "4e", 0.111, 0.1455, 0.8274], ["N", "4e", 0.1119, 0.1743, 0.1561], ["N", "4e", 0.2129, 0.6956, 0.5141], ["H", "4e", 0.0426, 0.623, 0.8343], ["H", "4e", 0.1158, 0.6494, 0.1512], ["H", "4e", 0.2887, 0.2426, 0.4381], ["H", "4e", 0.2911, 0.0199, 0.227], ["H", "4e", 0.3084, 0.0656, 0.6488], ["H", "4e", 0.3274, 0.561, 0.3756], ["H", "4e", 0.4682, 0.2369, 0.641]], "relaxed_in": "r²SCAN+rVV10", "starting_structure": "a measured one from the Crystallography Open Database"}, "values": {"filled_shells": {"Cd 4d": {"electrons_per_atom": 10.0, "centre_eV": -6.2, "lower_mark_eV": -7.0, "upper_mark_eV": -4.8}, "C 2p": {"electrons_per_atom": 2.7, "centre_eV": -5.14, "lower_mark_eV": -9.4, "upper_mark_eV": -1.0}, "N 2p": {"electrons_per_atom": 3.7, "centre_eV": -3.9, "lower_mark_eV": -8.9, "upper_mark_eV": -1.0}, "H 1s": {"electrons_per_atom": 0.7, "centre_eV": -6.38, "lower_mark_eV": -9.8, "upper_mark_eV": -3.7}}, "shares_within_0.3_eV_of_the_valence_band_top_percent": {"C 2p": 84, "N 2p": 13, "Cd 4d": 1, "the rest": 2}, "shares_within_0.3_eV_of_the_conduction_band_bottom_percent": {"C 2p": 69, "N 2p": 27, "the rest": 3}, "shares_of_the_highest_filled_state_percent": {"C 2p": 86, "N 2p": 11, "Cd 4d": 1, "the rest": 1}, "shares_of_the_lowest_empty_state_percent": {"C 2p": 68, "N 2p": 28, "the rest": 3}}, "ground_state": {"method": "r²SCAN+rVV10", "program": "our DFT code", "energy_above_hull_meV_per_atom": 181, "magnetic_order": "none"}, "run_times": {"this_property": ["Our DFT code, r²SCAN+rVV10 single point with density of states (74 atoms, 36 k-points, 252-point k-mesh for the density of states): 2.0 min on 16 vCPUs (AMD EPYC)."]}}